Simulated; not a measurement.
{"formula": "MgMnB4", "space_group": "Cmmm", "property": "electric field gradients and quadrupole couplings", "method": {"name": "r²SCAN", "program": "dft", "known_error": "In our tests on 74 crystals, none a known magnet or with a U, 83 quadrupole couplings lay typically 10% from the measured ones, but small ones can be far off, and in four salts with nearly degenerate d orbitals Fe's Mössbauer splittings were mostly 1.6 to 3 times too large."}, "notes": ["The gradients are for atoms at rest. Vzz is the tensor's principal value of largest size. A coupling is the size of eQVzz/h, for the isotope's tabulated quadrupole moment Q (Stone, IAEA, INDC(NDS)-0833, 2021). A site's number counts its element's sites in the structure's order.", "The gradients are those of the magnetic state, whose order, uneven filling of the orbitals or slight distortion can give a site a gradient or an asymmetry that the structure's symmetry forbids. Where it makes a site's atoms differ, the largest is given. An NQR line leaves out the hyperfine field of that order, which would split it.", "The remaining notes are on the crystal's structure and ground state.", "r²SCAN can give a metal moments that are too large, or that the real one lacks, and can choose the wrong order."], "caution": "Some of these results are doubtful; see the notes after them.", "structure": {"cell": {"a": 7.128, "b": 9.15, "c": 3.201}, "sites": [["Mg", "4i", 0, 0.1962, 0], ["Mn", "4g", 0.3265, 0, 0], ["B", "4h", 0.1234, 0, 0.5], ["B", "4j", 0, 0.406, 0.5], ["B", "8q", 0.2245, 0.3412, 0.5]], "relaxed_in": "r²SCAN", "starting_structure": "a calculated one, made by putting other elements into a structure from the Materials Project or the Crystallography Open Database and relaxing it with the learned potential PET-OMat"}, "values": {"sites": {"Mg": {"Vzz_1e21_V_per_m2": 0.41, "asymmetry": 0.06, "isotope": "25Mg", "quadrupole_coupling_size_MHz": 1.95, "highest_NQR_line_MHz": 0.584}, "Mn": {"Vzz_1e21_V_per_m2": 4.4, "asymmetry": 0.25, "isotope": "55Mn", "quadrupole_coupling_size_MHz": 35.1, "highest_NQR_line_MHz": 10.4}, "B1": {"Vzz_1e21_V_per_m2": -0.84, "asymmetry": 0.02, "Vzz_axis": "along a (towards a neighbouring B)", "isotope": "11B", "quadrupole_coupling_size_MHz": 0.829, "highest_NQR_line_MHz": 0.414}, "B2": {"Vzz_1e21_V_per_m2": 0.83, "asymmetry": 0.25, "Vzz_axis": "along c", "isotope": "11B", "quadrupole_coupling_size_MHz": 0.815, "highest_NQR_line_MHz": 0.412}, "B3": {"Vzz_1e21_V_per_m2": -1.13, "asymmetry": 0.72, "Vzz_axis": "at 13° to its shortest bond (to B)", "isotope": "11B", "quadrupole_coupling_size_MHz": 1.11, "highest_NQR_line_MHz": 0.6}}}, "ground_state": {"method": "r²SCAN", "program": "dft", "energy_above_hull_meV_per_atom": 7, "magnetic_order": "antiferromagnetic"}, "notes_on_the_results": {"notes": ["By Löwdin's projections, B1's p orbital along the axis of Vzz holds 0.95 electrons, and the two across it 0.93 each on average; B2's p orbital along the axis of Vzz holds 0.96 electrons, and the two across it 0.92 each on average; B3's p orbital along the axis of Vzz holds 0.97 electrons, and the two across it 0.91 each on average. These counts move charge from anions to cations, so they compare only between sites with like neighbours, and to about 0.03 electron. In our tests an imbalance of under 0.2 electron followed the gradient poorly.", "At Mg and Mn, a coarser mesh of k-points may change the gradient by up to a quarter, or by 0.04 × 10²¹ V/m² where it is small.", "The remaining notes are on the crystal's structure and ground state.", "The crystal lies 7 meV per atom above another structure of this formula, one from OQMD in space group Pbam."]}, "run_times": {"this_property": ["r²SCAN single point with electric field gradients, 2 runs (12 atoms, spin-polarised): 34 s (882 k-points) and 59 s (1,782 k-points) on 16 vCPUs (AMD EPYC).", "r²SCAN single point (12 atoms, 882 k-points, spin-polarised): 43 s on 16 vCPUs (AMD EPYC).", "Together these used 36 vCPU-minutes."]}}